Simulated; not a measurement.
{"formula": "Cu2ZnGeTe3S", "space_group": "Cm", "property": "point defect", "of": {"defect": "Zn vacancy"}, "method": {"name": "r²SCAN+rVV10 supercell at one k-point, searched from several starting structures in PBEsol, corrected for its size, and set against HSE06's band edges", "program": "VASP 6.6.1, with our DFT code for the band edges and the permittivity, and pydefect 0.10.1 for the correction", "known_error": "This sort of defect wasn't checked systematically, but donors' levels deeper than 0.1 eV were 0.4 eV from measured ones on average, and anion vacancies' 0.6 eV; formation energies were 0.5 eV off for Schottky and Frenkel pairs, nearly all in halides, and a like calculation of neutral oxygen vacancies was 0.8 eV off; those tests had no host whose gap r²SCAN closes."}, "notes": ["Charges from +2 to −2 were calculated, in a supercell of 48 atoms whose images lie 10.9 Å apart. There, at one mean-value k-point, away from Γ, VASP relaxed 15 defect structures with PBEsol, and then, with r²SCAN+rVV10, the best at each charge that the defect held. A relaxation stops, often at its first step in the second functional, once it is predicted to gain under 4 meV more in the first or 8 meV in the second, and that gain is counted. One that runs out of steps may have up to 50 meV left. The size correction (after Kumagai and Oba) uses a static permittivity of 10.8 to 11.8 by axis, from our DFT code's perturbation theory with r²SCAN. That functional gives this crystal next to no gap, so the permittivity is a rough one, from a coarse k-mesh that avoids the points of high symmetry, and with the response to a field in HSE06.", "At a charge of 0 or above, the vacancy's holes can bond the anions around it in many ways. So further starting structures brought those anions together, or moved one towards the empty site. The most promising new structures, if any, were also relaxed in r²SCAN+rVV10, and count where it finds them clearly lower. A still lower one isn't ruled out.", "The remaining notes are on the crystal's structure and ground state.", "r²SCAN+rVV10 puts Cu's and Ag's filled d levels too high, so such a compound's gap is typically 0.6 to 1.1 eV too narrow, and can close."], "caution": "Some of these results are doubtful; see the notes after them.", "values": {"host_band_gap_eV": 0.49, "stable_charges": [0, -1, -2], "transition_levels": [{"charges": "0/-1", "above_valence_band_eV": 0.05, "below_conduction_band_eV": 0.44, "kind": "shallow acceptor"}, {"charges": "-1/-2", "above_valence_band_eV": 0.18, "below_conduction_band_eV": 0.31, "kind": "shallow acceptor"}], "formation_energy_with_fermi_level_at_valence_band_top_eV": {"0": 0.71, "-1": 0.76, "-2": 0.94}, "formation_energy_with_fermi_level_in_mid_gap_eV": 0.45, "growth_for_these_energies": {"favours_the_defect": "most", "chemical_potentials_from_elements_at_0_K_eV": {"Zn": -1.32}, "in_equilibrium_with": ["the phases into which the crystal would decompose, in its place", "elemental Te", "solid GeTe from Alexandria", "solid ZnS from the Materials Project", "solid Cu₃GeTe₄ (structure by analogy)", "solid Cu₅Ge₂S₇ (structure by analogy)"]}, "opposite_growth": {"chemical_potentials_from_elements_at_0_K_eV": {"Zn": -0.93}, "in_equilibrium_with": ["the phases into which the crystal would decompose, in its place", "elemental Ge", "solid GeTe from Alexandria", "solid ZnTe from the Materials Project"], "adds_to_formation_energy_eV": 0.39}}, "structure": {"cell": {"a": 8.185, "b": 8.263, "c": 7.051, "beta": 124.96}, "sites": [["Cu", "4b", 0, 0.2235, 0], ["Zn", "2a", 0.4655, 0, 0.4591], ["Ge", "2a", 0.0059, 0, 0.4673], ["Te", "2a", 0.613, 0, 0.2034], ["Te", "4b", 0.1221, 0.2503, 0.7407], ["S", "2a", 0.112, 0, 0.2246]], "relaxed_in": "r²SCAN+rVV10", "starting_structure": "a calculated one from the Open Quantum Materials Database"}, "ground_state": {"method": "r²SCAN+rVV10", "program": "our DFT code", "energy_above_hull_meV_per_atom": 61, "magnetic_order": "none"}, "notes_on_the_results": {"notes": ["Aligned by the mean electrostatic potential, HSE06's valence-band top lies 0.41 eV below r²SCAN+rVV10's, and its conduction-band bottom 0.11 eV above r²SCAN+rVV10's, whose bands overlap by 0.03 eV with the supercell's settings. Since its bands meet or nearly do, r²SCAN+rVV10's edges needn't be the same states as HSE06's, so whatever rests on them is rough. Spin–orbit coupling is left out, and may narrow that gap by up to a few tenths of an eV. Unless it is said below, a deep level stays put while those edges move, so its depth changes by that edge's shift.", "The level (0/−1) is shallow: no deeper state of its hole was found by a search that began in PBEsol, and a hydrogen-like model with a calculated band mass of 0.44 free-electron masses binds it by roughly 0.046 eV. The level (−1/−2) is shallow: no deeper state of its hole was found by a search that began in PBEsol, and a hydrogen-like model with a calculated band mass of 0.44 free-electron masses binds it by roughly 0.18 eV.", "At a charge of −2, its nearest S (at first 2.37 Å away) moves by under 0.05 Å on average, and its 3 nearest Te (at first 2.63 to 2.68 Å away) move about 0.2 Å inwards.", "These energies put the crystal 61 meV per atom above its competing phases of other formulas, so it is taken as level with them, which narrows the chemical potentials' range or fixes them.", "With the Fermi level less than 0.02 eV below the conduction-band bottom its energy is below zero, so it would form until it had pushed the Fermi level back. No growth is in equilibrium with so unstable a crystal. Its own atoms' chemical potentials are on average 0.06 eV higher than those that are used, and one element's may be many times that, which would shift the formation energies, but not the levels.", "With so narrow a gap in r²SCAN the bands are far from parabolic, so the band mass is rough, and so is a shallow level's depth."]}, "run_times": {"this_property": ["Our DFT code, r²SCAN single point, 2 runs (8 atoms): 25 s (60 k-points) and 35 s (200 k-points) on 4 vCPUs (Intel Xeon).", "Our DFT code, r²SCAN single point with band energies, 4 runs (8 atoms): from 14 s (100 k-points, bands at 4 k-points) to 1.8 min (128 k-points, bands at 1,053 k-points) on 4 vCPUs (Intel Xeon), summing to 3.5 min.", "Our DFT code, HSE06 single point with band energies, 2 runs (8 atoms, 75 k-points): 76 s (bands at 5 k-points) and 1.9 min (bands at 3 k-points) on 16 vCPUs (AMD EPYC).", "Our DFT code, HSE06 single point (8 atoms, 75 k-points): 72 s on 16 vCPUs (AMD EPYC).", "Our DFT code, r²SCAN DFPT permittivity and Born charges with their ground state, stopped by an error (8 atoms, 45 k-points): 2.6 min on 16 vCPUs (AMD EPYC).", "Our DFT code, HSE06 DFPT permittivity and Born charges with their ground state (8 atoms, 45 k-points): 14 min on 16 vCPUs (AMD EPYC).", "Our DFT code, r²SCAN DFPT Γ-point phonons with their ground state (8 atoms, 45 k-points): 30 min on 4 vCPUs (AMD EPYC 9R45).", "pydefect, finite-size charge corrections, 7 runs: 2 to 3 s each on 4 vCPUs (AMD EPYC), summing to 15 s.", "Its runs, timed or not, include those on the perfect crystal, and any on an element, but not those behind its hull of competing phases."]}}